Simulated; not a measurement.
{"material": "amorphous Pr₀.₆Mg₀.₄O₁.₃ on GaN", "family": "amorphous insulators on GaN and silicon carbide", "design": {"channel": "GaN", "host": "Pr", "guest": "Mg", "share": 0.4, "nitrogen": 0}, "what": "one periodic stack of amorphous Pr₀.₆Mg₀.₄O₁.₃ and GaN(0001), with two interfaces", "formula": "Ga120Mg19Pr28H18N120O70", "method": "Quenched from the melt with the learned potential PET-MAD, and partly relaxed in r²SCAN (our DFT code) with the channel's inner planes held. The barriers use this stack's line-up, HSE06 edges for the channel, and dielectric-dependent PBE0 edges for the vibrating glass. The channel is two mirrored halves, whose backs are capped with hydrogen and face each other across a gap.", "check_against_measurements": {"summary": "Barriers for holes were compared with 18 photoemission values from three groups, mostly of simple oxides on GaN. A change of insulator within one group's values was 0.63 eV off, against 1.03 eV for predicting no change, but among the metal oxides alone it was hardly better than predicting no change. Barriers for electrons failed the same check (1.6 eV off, no better than no change), and oxynitrides, the interface's own dipole and the other properties are unchecked.", "properties": {"barrier for holes": {"bar": "missed, with an error in a change of 0.63 eV, where 0.5 was allowed and predicting no change gives 1.03", "least_change_taken_as_resolved": "0.65 eV"}}, "failed": {"barrier for electrons": "an error in a change of 1.63 eV, against a bar of 0.50 and 1.60 for predicting no change"}}, "known_limit": "Against 12 measured cases on GaN and SiC, ten of this method's conduction edges were within about 0.8 eV, as often high as low. MgO's was about 3 eV too low, and that of an oxide of Al and Ti 1.5 eV too high. So a change in the barrier for electrons between insulators was no better than predicting none. Where our DFT code holds a lanthanide's 4f shell in the core, it uses pslibrary's PAW files with an added f projector. That projector was set by agreement with VASP, so a repeat in VASP isn't wholly independent.", "caveats": ["The learned potential treated Pr as La. DFT has Pr with its 4f shell in the core, so the edges leave out any 4f levels.", "By our own rule, a cell is partly crystallised if its cations' strongest Bragg peak is over half a perfect crystal's. Glassy ones have 0.15 to 0.4 of it, and some lie between.", "The hybrid's gaps of these glasses can miss those of real films by about 2 eV either way. Silica's is 9.9 eV against a measured 8.9 (Afanas'ev and Stesmans, 2000), and MgO's barriers on GaN are 2.3 eV for holes and 0.1 for electrons, against a measured 1.2 and 2.8 (Supardan and colleagues, 2019)."], "quench_ps": 13.8, "partly_crystallised": false, "strongest_bragg_peak_of_the_cations": 0.364, "barriers_ev": {"electrons": 1.142, "holes": 0.75}, "r2scan_gap_at_one_k_point_ev": 2.321, "largest_force_left_ev_angstrom": 0.101, "structure_from_learned_potential": {"lattice_angstrom": [[9.567, 5.524, 0.0], [-9.567, 5.524, 0.0], [0.0, 0.0, 47.438]], "sites_fractional": [["Ga", 0.0037, 0.506, 0.5934], ["Ga", 0.1609, 0.8303, 0.5913], ["Ga", 0.0024, 0.9997, 0.5816], ["Ga", 0.159, 0.33, 0.5948], ["Ga", 0.3347, 0.6676, 0.5915], ["Ga", 0.3348, 0.1682, 0.5937], ["Ga", 0.4931, 0.493, 0.5921], ["Ga", 0.6727, 0.8341, 0.5913], ["Ga", 0.5, 0.0062, 0.5908], ["Ga", 0.6758, 0.341, 0.59], ["Ga", 0.8253, 0.6633, 0.5919], ["Ga", 0.8321, 0.1684, 0.5905], ["N", 0.1693, 0.6695, 0.5781], ["N", 0.3295, 0.0005, 0.5788], ["N", 0.1704, 0.1691, 0.5785], ["N", 0.3264, 0.4951, 0.579], ["N", 0.5051, 0.839, 0.5788], ["N", 0.5002, 0.3302, 0.5782], ["N", 0.6593, 0.6625, 0.5779], ["N", 0.8355, 0.0018, 0.5768], ["N", 0.6666, 0.1681, 0.5771], ["N", 0.8398, 0.5072, 0.5773], ["N", 0.9943, 0.8287, 0.577], ["N", 0.9997, 0.3363, 0.5787], ["Ga", 0.1668, 0.6662, 0.537], ["Ga", 0.3329, 0.0004, 0.5371], ["Ga", 0.1706, 0.1706, 0.5361], ["Ga", 0.3324, 0.4994, 0.5375], ["Ga", 0.5003, 0.8339, 0.5371], ["Ga", 0.5002, 0.333, 0.537], ["Ga", 0.6654, 0.6656, 0.5368], ["Ga", 0.831, 0.0001, 0.5353], ["Ga", 0.6664, 0.1668, 0.5363], ["Ga", 0.8349, 0.5009, 0.5366], ["Ga", 0.9991, 0.8298, 0.5354], ["Ga", 0.0009, 0.3348, 0.5374], ["N", 0.0, 0.5, 0.5232], ["N", 0.1667, 0.8333, 0.5232], ["N", 0.0, 0.0, 0.5232], ["N", 0.1667, 0.3333, 0.5232], ["N", 0.3333, 0.6667, 0.5232], ["N", 0.3333, 0.1667, 0.5232], ["N", 0.5, 0.5, 0.5232], ["N", 0.6667, 0.8333, 0.5232], ["N", 0.5, 0.0, 0.5232], ["N", 0.6667, 0.3333, 0.5232], ["N", 0.8333, 0.6667, 0.5232], ["N", 0.8333, 0.1667, 0.5232], ["Ga", 0.0, 0.5, 0.482], ["Ga", 0.1667, 0.8333, 0.482], ["Ga", 0.0, 0.0, 0.482], ["Ga", 0.1667, 0.3333, 0.482], ["Ga", 0.3333, 0.6667, 0.482], ["Ga", 0.3333, 0.1667, 0.482], ["Ga", 0.5, 0.5, 0.482], ["Ga", 0.6667, 0.8333, 0.482], ["Ga", 0.5, 0.0, 0.482], ["Ga", 0.6667, 0.3333, 0.482], ["Ga", 0.8333, 0.6667, 0.482], ["Ga", 0.8333, 0.1667, 0.482], ["N", 0.1667, 0.6667, 0.4685], ["N", 0.3333, 1.0, 0.4685], ["N", 0.1667, 0.1667, 0.4685], ["N", 0.3333, 0.5, 0.4685], ["N", 0.5, 0.8333, 0.4685], ["N", 0.5, 0.3333, 0.4685], ["N", 0.6667, 0.6667, 0.4685], ["N", 0.8333, 1.0, 0.4685], ["N", 0.6667, 0.1667, 0.4685], ["N", 0.8333, 0.5, 0.4685], ["N", 0.0, 0.8333, 0.4685], ["N", 1.0, 0.3333, 0.4685], ["Ga", 0.1667, 0.6667, 0.4272], ["Ga", 0.3333, 1.0, 0.4272], ["Ga", 0.1667, 0.1667, 0.4272], ["Ga", 0.3333, 0.5, 0.4272], ["Ga", 0.5, 0.8333, 0.4272], ["Ga", 0.5, 0.3333, 0.4272], ["Ga", 0.6667, 0.6667, 0.4272], ["Ga", 0.8333, 1.0, 0.4272], ["Ga", 0.6667, 0.1667, 0.4272], ["Ga", 0.8333, 0.5, 0.4272], ["Ga", 0.0, 0.8333, 0.4272], ["Ga", 1.0, 0.3333, 0.4272], ["N", 0.0, 0.5, 0.4137], ["N", 0.1667, 0.8333, 0.4137], ["N", 0.0, 0.0, 0.4137], ["N", 0.1667, 0.3333, 0.4137], ["N", 0.3333, 0.6667, 0.4137], ["N", 0.3333, 0.1667, 0.4137], ["N", 0.5, 0.5, 0.4137], ["N", 0.6667, 0.8333, 0.4137], ["N", 0.5, 0.0, 0.4137], ["N", 0.6667, 0.3333, 0.4137], ["N", 0.8333, 0.6667, 0.4137], ["N", 0.8333, 0.1667, 0.4137], ["Ga", 0.0, 0.5, 0.3725], ["Ga", 0.1667, 0.8333, 0.3725], ["Ga", 0.0, 0.0, 0.3725], ["Ga", 0.1667, 0.3333, 0.3725], ["Ga", 0.3333, 0.6667, 0.3725], ["Ga", 0.3333, 0.1667, 0.3725], ["Ga", 0.5, 0.5, 0.3725], ["Ga", 0.6667, 0.8333, 0.3725], ["Ga", 0.5, 0.0, 0.3725], ["Ga", 0.6667, 0.3333, 0.3725], ["Ga", 0.8333, 0.6667, 0.3725], ["Ga", 0.8333, 0.1667, 0.3725], ["N", 0.1667, 0.6667, 0.359], ["N", 0.3333, 1.0, 0.359], ["N", 0.1667, 0.1667, 0.359], ["N", 0.3333, 0.5, 0.359], ["N", 0.5, 0.8333, 0.359], ["N", 0.5, 0.3333, 0.359], ["N", 0.6667, 0.6667, 0.359], ["N", 0.8333, 1.0, 0.359], ["N", 0.6667, 0.1667, 0.359], ["N", 0.8333, 0.5, 0.359], ["N", 0.0, 0.8333, 0.359], ["N", 1.0, 0.3333, 0.359], ["H", 0.3333, 1.0, 0.3375], ["H", 0.1667, 0.1667, 0.3375], ["H", 0.3333, 0.5, 0.3375], ["H", 0.5, 0.8333, 0.3375], ["H", 0.6667, 0.6667, 0.3375], ["H", 0.6667, 0.1667, 0.3375], ["H", 0.8333, 0.5, 0.3375], ["H", 0.0, 0.8333, 0.3375], ["H", 1.0, 0.3333, 0.3375], ["Ga", 0.0034, 0.5023, 0.999], ["Ga", 0.1695, 0.8318, 0.999], ["Ga", 0.9955, 0.993, 0.9987], ["Ga", 0.1638, 0.3276, 0.0104], ["Ga", 0.3307, 0.6612, 0.0033], ["Ga", 0.3295, 0.1634, 0.9997], ["Ga", 0.5041, 0.4956, 0.002], ["Ga", 0.6649, 0.8297, 0.9981], ["Ga", 0.5003, 0.0055, 0.0013], ["Ga", 0.6726, 0.3311, 0.9973], ["Ga", 0.8394, 0.6655, 0.998], ["Ga", 0.8304, 0.1607, 0.0009], ["N", 0.1658, 0.6655, 0.0143], ["N", 0.3307, 0.9997, 0.014], ["N", 0.1625, 0.1598, 0.0144], ["N", 0.3349, 0.494, 0.0153], ["N", 0.4994, 0.833, 0.013], ["N", 0.5023, 0.3265, 0.0129], ["N", 0.6699, 0.6653, 0.0127], ["N", 0.8313, 0.9948, 0.0133], ["N", 0.6694, 0.1685, 0.0143], ["N", 0.8344, 0.497, 0.0125], ["N", 0.002, 0.8309, 0.0131], ["N", 0.9983, 0.3322, 0.0138], ["Ga", 0.1657, 0.6671, 0.055], ["Ga", 0.3326, 0.9993, 0.0548], ["Ga", 0.1662, 0.1624, 0.056], ["Ga", 0.3359, 0.5014, 0.0567], ["Ga", 0.5015, 0.8345, 0.0546], ["Ga", 0.501, 0.3315, 0.0543], ["Ga", 0.6686, 0.6678, 0.0542], ["Ga", 0.8331, 0.9988, 0.0544], ["Ga", 0.6667, 0.1677, 0.0549], ["Ga", 0.8326, 0.4996, 0.0539], ["Ga", 0.0002, 0.8324, 0.0541], ["Ga", 0.9968, 0.3336, 0.0559], ["N", 0.0, 0.5, 0.0682], ["N", 0.1667, 0.8333, 0.0682], ["N", 0.0, 0.0, 0.0682], ["N", 0.1667, 0.3333, 0.0682], ["N", 0.3333, 0.6667, 0.0682], ["N", 0.3333, 0.1667, 0.0682], ["N", 0.5, 0.5, 0.0682], ["N", 0.6667, 0.8333, 0.0682], ["N", 0.5, 0.0, 0.0682], ["N", 0.6667, 0.3333, 0.0682], ["N", 0.8333, 0.6667, 0.0682], ["N", 0.8333, 0.1667, 0.0682], ["Ga", 0.0, 0.5, 0.1095], ["Ga", 0.1667, 0.8333, 0.1095], ["Ga", 0.0, 0.0, 0.1095], ["Ga", 0.1667, 0.3333, 0.1095], ["Ga", 0.3333, 0.6667, 0.1095], ["Ga", 0.3333, 0.1667, 0.1095], ["Ga", 0.5, 0.5, 0.1095], ["Ga", 0.6667, 0.8333, 0.1095], ["Ga", 0.5, 0.0, 0.1095], ["Ga", 0.6667, 0.3333, 0.1095], ["Ga", 0.8333, 0.6667, 0.1095], ["Ga", 0.8333, 0.1667, 0.1095], ["N", 0.1667, 0.6667, 0.123], ["N", 0.3333, 1.0, 0.123], ["N", 0.1667, 0.1667, 0.123], ["N", 0.3333, 0.5, 0.123], ["N", 0.5, 0.8333, 0.123], ["N", 0.5, 0.3333, 0.123], ["N", 0.6667, 0.6667, 0.123], ["N", 0.8333, 1.0, 0.123], ["N", 0.6667, 0.1667, 0.123], ["N", 0.8333, 0.5, 0.123], ["N", 0.0, 0.8333, 0.123], ["N", 1.0, 0.3333, 0.123], ["Ga", 0.1667, 0.6667, 0.1642], ["Ga", 0.3333, 1.0, 0.1642], ["Ga", 0.1667, 0.1667, 0.1642], ["Ga", 0.3333, 0.5, 0.1642], ["Ga", 0.5, 0.8333, 0.1642], ["Ga", 0.5, 0.3333, 0.1642], ["Ga", 0.6667, 0.6667, 0.1642], ["Ga", 0.8333, 1.0, 0.1642], ["Ga", 0.6667, 0.1667, 0.1642], ["Ga", 0.8333, 0.5, 0.1642], ["Ga", 0.0, 0.8333, 0.1642], ["Ga", 1.0, 0.3333, 0.1642], ["N", 0.0, 0.5, 0.1777], ["N", 0.1667, 0.8333, 0.1777], ["N", 0.0, 0.0, 0.1777], ["N", 0.1667, 0.3333, 0.1777], ["N", 0.3333, 0.6667, 0.1777], ["N", 0.3333, 0.1667, 0.1777], ["N", 0.5, 0.5, 0.1777], ["N", 0.6667, 0.8333, 0.1777], ["N", 0.5, 0.0, 0.1777], ["N", 0.6667, 0.3333, 0.1777], ["N", 0.8333, 0.6667, 0.1777], ["N", 0.8333, 0.1667, 0.1777], ["Ga", 0.0, 0.5, 0.219], ["Ga", 0.1667, 0.8333, 0.219], ["Ga", 0.0, 0.0, 0.219], ["Ga", 0.1667, 0.3333, 0.219], ["Ga", 0.3333, 0.6667, 0.219], ["Ga", 0.3333, 0.1667, 0.219], ["Ga", 0.5, 0.5, 0.219], ["Ga", 0.6667, 0.8333, 0.219], ["Ga", 0.5, 0.0, 0.219], ["Ga", 0.6667, 0.3333, 0.219], ["Ga", 0.8333, 0.6667, 0.219], ["Ga", 0.8333, 0.1667, 0.219], ["N", 0.1667, 0.6667, 0.2325], ["N", 0.3333, 1.0, 0.2325], ["N", 0.1667, 0.1667, 0.2325], ["N", 0.3333, 0.5, 0.2325], ["N", 0.5, 0.8333, 0.2325], ["N", 0.5, 0.3333, 0.2325], ["N", 0.6667, 0.6667, 0.2325], ["N", 0.8333, 1.0, 0.2325], ["N", 0.6667, 0.1667, 0.2325], ["N", 0.8333, 0.5, 0.2325], ["N", 0.0, 0.8333, 0.2325], ["N", 1.0, 0.3333, 0.2325], ["H", 0.3333, 1.0, 0.254], ["H", 0.1667, 0.1667, 0.254], ["H", 0.3333, 0.5, 0.254], ["H", 0.5, 0.8333, 0.254], ["H", 0.6667, 0.6667, 0.254], ["H", 0.6667, 0.1667, 0.254], ["H", 0.8333, 0.5, 0.254], ["H", 0.0, 0.8333, 0.254], ["H", 1.0, 0.3333, 0.254], ["O", 0.1338, 0.2835, 0.6328], ["Pr", 0.0693, 0.0572, 0.7827], ["O", 0.5405, 0.5174, 0.8124], ["O", 0.8296, 0.1521, 0.6287], ["O", 0.8023, 0.2704, 0.9113], ["O", 0.9475, 0.0915, 0.879], ["Pr", 0.8592, 0.3266, 0.658], ["Mg", 0.4887, 0.3035, 0.9478], ["O", 0.9625, 0.0179, 0.7389], ["Pr", 0.9373, 0.0534, 0.6543], ["O", 0.087, 0.2645, 0.8028], ["O", 0.8536, 0.6606, 0.9593], ["Mg", 0.2416, 0.8889, 0.8791], ["O", 0.3784, 0.2935, 0.8495], ["O", 0.018, 0.502, 0.9606], ["O", 0.0738, 0.2762, 0.9239], ["O", 0.1649, 0.3615, 0.8645], ["Mg", 0.1669, 0.9957, 0.945], ["O", 0.3732, 0.4714, 0.6825], ["Pr", 0.813, 0.7904, 0.7315], ["Pr", 0.6146, 0.3906, 0.7874], ["O", 0.5518, 0.1346, 0.7403], ["Pr", 0.6595, 0.3818, 0.7179], ["Mg", 0.9457, 0.333, 0.9408], ["O", 0.0486, 0.5001, 0.8942], ["Mg", 0.022, 0.7592, 0.7837], ["Pr", 0.2877, 0.4408, 0.9418], ["O", 0.0744, 0.763, 0.8568], ["Pr", 0.8575, 0.0202, 0.9282], ["O", 0.8917, 0.2823, 0.8447], ["O", 0.4906, 0.0154, 0.6313], ["Mg", 0.969, 0.2931, 0.8864], ["O", 0.8049, 0.6662, 0.6301], ["O", 0.2727, 0.7646, 0.9029], ["O", 0.1108, 0.0725, 0.8394], ["O", 0.0518, 0.3403, 0.7421], ["O", 0.1922, 0.9403, 0.7961], ["O", 0.3794, 0.9948, 0.8505], ["O", 0.0173, 0.5226, 0.632], ["O", 0.5313, 0.3706, 0.9091], ["Pr", 0.9341, 0.865, 0.8658], ["Pr", 0.3045, 0.4515, 0.822], ["Mg", 0.5314, 0.8658, 0.6395], ["O", 0.6679, 0.3237, 0.9571], ["Pr", 0.9492, 0.5264, 0.8516], ["O", 0.8262, 0.1651, 0.9626], ["Pr", 0.3075, 0.7954, 0.8149], ["O", 0.7137, 0.4039, 0.8345], ["Mg", 0.6013, 0.0196, 0.7663], ["O", 0.2628, 0.1453, 0.751], ["O", 0.7432, 0.5958, 0.694], ["O", 0.4714, 0.461, 0.6302], ["O", 0.5799, 0.9088, 0.8285], ["O", 0.1481, 0.1984, 0.6934], ["Mg", 0.3052, 0.0967, 0.8284], ["Pr", 0.2713, 0.6109, 0.6728], ["O", 0.4149, 0.5993, 0.9072], ["O", 0.6196, 0.2269, 0.6806], ["Pr", 0.6378, 0.7591, 0.8013], ["Mg", 0.2458, 0.579, 0.8841], ["O", 0.9511, 0.8833, 0.6846], ["Mg", 0.4192, 0.7369, 0.7537], ["O", 0.5095, 0.7994, 0.6784], ["Pr", 0.5672, 0.8147, 0.8743], ["O", 0.4699, 0.1714, 0.8019], ["O", 0.7038, 0.3488, 0.628], ["O", 0.762, 0.8164, 0.9017], ["O", 0.3158, 0.6227, 0.9658], ["Mg", 0.98, 0.1758, 0.7172], ["O", 0.291, 0.6132, 0.725], ["Pr", 0.5447, 0.0078, 0.7001], ["O", 0.1452, 0.9681, 0.9034], ["Pr", 0.9386, 0.342, 0.7852], ["O", 0.3644, 0.6902, 0.6295], ["O", 0.5018, 0.0305, 0.9633], ["O", 0.8237, 0.4445, 0.7544], ["Pr", 0.3025, 0.3921, 0.7281], ["O", 0.0197, 0.5373, 0.6903], ["O", 0.3853, 0.6417, 0.79], ["Mg", 0.0122, 0.193, 0.8412], ["O", 0.6273, 0.8578, 0.7529], ["O", 0.6941, 0.8518, 0.6302], ["O", 0.0332, 0.7806, 0.7404], ["O", 0.4912, 0.4729, 0.9633], ["O", 0.135, 0.8383, 0.6293], ["Pr", 0.6317, 0.1416, 0.8361], ["O", 0.6176, 0.9767, 0.9114], ["Mg", 0.6636, 0.1425, 0.9401], ["Pr", 0.4266, 0.8267, 0.94], ["Pr", 0.6106, 0.6384, 0.6591], ["O", 0.3413, 0.1636, 0.6347], ["O", 0.0538, 0.6051, 0.7991], ["Pr", 0.9644, 0.6894, 0.6613], ["O", 0.3071, 0.1747, 0.9608], ["Pr", 0.037, 0.6647, 0.9266], ["O", 0.6572, 0.8208, 0.9594], ["O", 0.1858, 0.8387, 0.9602], ["O", 0.8151, 0.5674, 0.8939], ["O", 0.5284, 0.4487, 0.7452], ["O", 0.7019, 0.7357, 0.848], ["Pr", 0.1626, 0.0029, 0.7109], ["O", 0.3946, 0.8886, 0.7692], ["O", 0.8394, 0.1271, 0.688], ["O", 0.3111, 0.9378, 0.6859], ["O", 0.7308, 0.158, 0.7921], ["O", 0.0011, 0.9907, 0.9605], ["Mg", 0.3029, 0.9707, 0.6459], ["Pr", 0.674, 0.6418, 0.9334], ["Mg", 0.3671, 0.0548, 0.7684], ["O", 0.8668, 0.8042, 0.784], ["Mg", 0.303, 0.3189, 0.6525], ["O", 0.3429, 0.6514, 0.8488], ["Pr", 0.5964, 0.4851, 0.8614], ["Mg", 0.7211, 0.3888, 0.9143], ["Pr", 0.0649, 0.5818, 0.7356], ["Pr", 0.2157, 0.2022, 0.8845], ["Mg", 0.5365, 0.2135, 0.644]]}, "structure_after_r2scan": {"lattice_angstrom": [[9.567, 5.524, 0.0], [-9.567, 5.524, 0.0], [0.0, 0.0, 47.438]], "sites_fractional": [["Ga", 0.0046, 0.5087, 0.5936], ["Ga", 0.1623, 0.8316, 0.5919], ["Ga", 0.0021, 0.0004, 0.5826], ["Ga", 0.1592, 0.3314, 0.5944], ["Ga", 0.3372, 0.67, 0.5925], ["Ga", 0.3337, 0.1697, 0.5935], ["Ga", 0.4951, 0.4943, 0.593], ["Ga", 0.6733, 0.836, 0.5918], ["Ga", 0.5005, 0.0094, 0.591], ["Ga", 0.6767, 0.3418, 0.5891], ["Ga", 0.8253, 0.6637, 0.5926], ["Ga", 0.8329, 0.1705, 0.5912], ["N", 0.1718, 0.6716, 0.5783], ["N", 0.3296, 0.0021, 0.5786], ["N", 0.1698, 0.1699, 0.5782], ["N", 0.3286, 0.4971, 0.5794], ["N", 0.5059, 0.8416, 0.5789], ["N", 0.5003, 0.3316, 0.5781], ["N", 0.6601, 0.6641, 0.5782], ["N", 0.8361, 0.0037, 0.577], ["N", 0.6675, 0.1688, 0.5768], ["N", 0.8411, 0.5097, 0.577], ["N", 0.995, 0.8297, 0.5774], ["N", 0.0001, 0.3382, 0.5786], ["Ga", 0.1673, 0.6666, 0.5374], ["Ga", 0.3329, 0.0006, 0.5373], ["Ga", 0.1702, 0.1704, 0.5363], ["Ga", 0.3327, 0.4998, 0.5379], ["Ga", 0.5005, 0.8345, 0.5375], ["Ga", 0.5, 0.3334, 0.5371], ["Ga", 0.6654, 0.6657, 0.5372], ["Ga", 0.8313, 0.0004, 0.5357], ["Ga", 0.6665, 0.1667, 0.5364], ["Ga", 0.8354, 0.5018, 0.5367], ["Ga", 0.9991, 0.8299, 0.536], ["Ga", 0.0007, 0.3351, 0.5376], ["N", 0.0, 0.5, 0.5232], ["N", 0.1667, 0.8333, 0.5232], ["N", 0.0, 0.0, 0.5232], ["N", 0.1667, 0.3333, 0.5232], ["N", 0.3333, 0.6667, 0.5232], ["N", 0.3333, 0.1667, 0.5232], ["N", 0.5, 0.5, 0.5232], ["N", 0.6667, 0.8333, 0.5232], ["N", 0.5, 0.0, 0.5232], ["N", 0.6667, 0.3333, 0.5232], ["N", 0.8333, 0.6667, 0.5232], ["N", 0.8333, 0.1667, 0.5232], ["Ga", 0.0, 0.5, 0.482], ["Ga", 0.1667, 0.8333, 0.482], ["Ga", 0.0, 0.0, 0.482], ["Ga", 0.1667, 0.3333, 0.482], ["Ga", 0.3333, 0.6667, 0.482], ["Ga", 0.3333, 0.1667, 0.482], ["Ga", 0.5, 0.5, 0.482], ["Ga", 0.6667, 0.8333, 0.482], ["Ga", 0.5, 0.0, 0.482], ["Ga", 0.6667, 0.3333, 0.482], ["Ga", 0.8333, 0.6667, 0.482], ["Ga", 0.8333, 0.1667, 0.482], ["N", 0.1667, 0.6667, 0.4685], ["N", 0.3333, 1.0, 0.4685], ["N", 0.1667, 0.1667, 0.4685], ["N", 0.3333, 0.5, 0.4685], ["N", 0.5, 0.8333, 0.4685], ["N", 0.5, 0.3333, 0.4685], ["N", 0.6667, 0.6667, 0.4685], ["N", 0.8333, 1.0, 0.4685], ["N", 0.6667, 0.1667, 0.4685], ["N", 0.8333, 0.5, 0.4685], ["N", 0.0, 0.8333, 0.4685], ["N", 1.0, 0.3333, 0.4685], ["Ga", 0.1667, 0.6667, 0.4272], ["Ga", 0.3333, 1.0, 0.4272], ["Ga", 0.1667, 0.1667, 0.4272], ["Ga", 0.3333, 0.5, 0.4272], ["Ga", 0.5, 0.8333, 0.4272], ["Ga", 0.5, 0.3333, 0.4272], ["Ga", 0.6667, 0.6667, 0.4272], ["Ga", 0.8333, 1.0, 0.4272], ["Ga", 0.6667, 0.1667, 0.4272], ["Ga", 0.8333, 0.5, 0.4272], ["Ga", 0.0, 0.8333, 0.4272], ["Ga", 1.0, 0.3333, 0.4272], ["N", 0.0, 0.5, 0.4137], ["N", 0.1667, 0.8333, 0.4137], ["N", 0.0, 0.0, 0.4137], ["N", 0.1667, 0.3333, 0.4137], ["N", 0.3333, 0.6667, 0.4137], ["N", 0.3333, 0.1667, 0.4137], ["N", 0.5, 0.5, 0.4137], ["N", 0.6667, 0.8333, 0.4137], ["N", 0.5, 0.0, 0.4137], ["N", 0.6667, 0.3333, 0.4137], ["N", 0.8333, 0.6667, 0.4137], ["N", 0.8333, 0.1667, 0.4137], ["Ga", 0.0, 0.5, 0.3725], ["Ga", 0.1667, 0.8333, 0.3725], ["Ga", 0.0, 0.0, 0.3725], ["Ga", 0.1667, 0.3333, 0.3725], ["Ga", 0.3333, 0.6667, 0.3725], ["Ga", 0.3333, 0.1667, 0.3725], ["Ga", 0.5, 0.5, 0.3725], ["Ga", 0.6667, 0.8333, 0.3725], ["Ga", 0.5, 0.0, 0.3725], ["Ga", 0.6667, 0.3333, 0.3725], ["Ga", 0.8333, 0.6667, 0.3725], ["Ga", 0.8333, 0.1667, 0.3725], ["N", 0.1667, 0.6667, 0.359], ["N", 0.3333, 1.0, 0.359], ["N", 0.1667, 0.1667, 0.359], ["N", 0.3333, 0.5, 0.359], ["N", 0.5, 0.8333, 0.359], ["N", 0.5, 0.3333, 0.359], ["N", 0.6667, 0.6667, 0.359], ["N", 0.8333, 1.0, 0.359], ["N", 0.6667, 0.1667, 0.359], ["N", 0.8333, 0.5, 0.359], ["N", 0.0, 0.8333, 0.359], ["N", 1.0, 0.3333, 0.359], ["H", 0.3333, 1.0, 0.3375], ["H", 0.1667, 0.1667, 0.3375], ["H", 0.3333, 0.5, 0.3375], ["H", 0.5, 0.8333, 0.3375], ["H", 0.6667, 0.6667, 0.3375], ["H", 0.6667, 0.1667, 0.3375], ["H", 0.8333, 0.5, 0.3375], ["H", 0.0, 0.8333, 0.3375], ["H", 1.0, 0.3333, 0.3375], ["Ga", 0.0032, 0.5052, 0.9988], ["Ga", 0.1699, 0.8349, 0.9986], ["Ga", 0.9954, 0.9953, 0.9983], ["Ga", 0.1649, 0.3302, 0.0095], ["Ga", 0.33, 0.6635, 0.0024], ["Ga", 0.3305, 0.1662, 0.9992], ["Ga", 0.5044, 0.4989, 0.0017], ["Ga", 0.665, 0.8324, 0.9976], ["Ga", 0.5007, 0.008, 0.0009], ["Ga", 0.6727, 0.3334, 0.9972], ["Ga", 0.8396, 0.6673, 0.9974], ["Ga", 0.8308, 0.1631, 0.0005], ["N", 0.166, 0.6681, 0.0141], ["N", 0.3314, 0.0024, 0.0138], ["N", 0.1632, 0.1621, 0.0141], ["N", 0.3354, 0.4973, 0.015], ["N", 0.4991, 0.8347, 0.0128], ["N", 0.5026, 0.3296, 0.0128], ["N", 0.6709, 0.6681, 0.0126], ["N", 0.8314, 0.997, 0.0131], ["N", 0.67, 0.1706, 0.0142], ["N", 0.8343, 0.4992, 0.0125], ["N", 0.002, 0.833, 0.0128], ["N", 0.9992, 0.3346, 0.0135], ["Ga", 0.1657, 0.6675, 0.0547], ["Ga", 0.3326, 0.9997, 0.0545], ["Ga", 0.1662, 0.1629, 0.0555], ["Ga", 0.3358, 0.5017, 0.0563], ["Ga", 0.5013, 0.8347, 0.0542], ["Ga", 0.501, 0.3319, 0.0541], ["Ga", 0.669, 0.6683, 0.0539], ["Ga", 0.833, 0.999, 0.0541], ["Ga", 0.6667, 0.168, 0.0547], ["Ga", 0.8325, 0.5, 0.0537], ["Ga", 0.0001, 0.8326, 0.0538], ["Ga", 0.9971, 0.3339, 0.0554], ["N", 0.0, 0.5, 0.0682], ["N", 0.1667, 0.8333, 0.0682], ["N", 0.0, 0.0, 0.0682], ["N", 0.1667, 0.3333, 0.0682], ["N", 0.3333, 0.6667, 0.0682], ["N", 0.3333, 0.1667, 0.0682], ["N", 0.5, 0.5, 0.0682], ["N", 0.6667, 0.8333, 0.0682], ["N", 0.5, 0.0, 0.0682], ["N", 0.6667, 0.3333, 0.0682], ["N", 0.8333, 0.6667, 0.0682], ["N", 0.8333, 0.1667, 0.0682], ["Ga", 0.0, 0.5, 0.1095], ["Ga", 0.1667, 0.8333, 0.1095], ["Ga", 0.0, 0.0, 0.1095], ["Ga", 0.1667, 0.3333, 0.1095], ["Ga", 0.3333, 0.6667, 0.1095], ["Ga", 0.3333, 0.1667, 0.1095], ["Ga", 0.5, 0.5, 0.1095], ["Ga", 0.6667, 0.8333, 0.1095], ["Ga", 0.5, 0.0, 0.1095], ["Ga", 0.6667, 0.3333, 0.1095], ["Ga", 0.8333, 0.6667, 0.1095], ["Ga", 0.8333, 0.1667, 0.1095], ["N", 0.1667, 0.6667, 0.123], ["N", 0.3333, 1.0, 0.123], ["N", 0.1667, 0.1667, 0.123], ["N", 0.3333, 0.5, 0.123], ["N", 0.5, 0.8333, 0.123], ["N", 0.5, 0.3333, 0.123], ["N", 0.6667, 0.6667, 0.123], ["N", 0.8333, 1.0, 0.123], ["N", 0.6667, 0.1667, 0.123], ["N", 0.8333, 0.5, 0.123], ["N", 0.0, 0.8333, 0.123], ["N", 1.0, 0.3333, 0.123], ["Ga", 0.1667, 0.6667, 0.1642], ["Ga", 0.3333, 1.0, 0.1642], ["Ga", 0.1667, 0.1667, 0.1642], ["Ga", 0.3333, 0.5, 0.1642], ["Ga", 0.5, 0.8333, 0.1642], ["Ga", 0.5, 0.3333, 0.1642], ["Ga", 0.6667, 0.6667, 0.1642], ["Ga", 0.8333, 1.0, 0.1642], ["Ga", 0.6667, 0.1667, 0.1642], ["Ga", 0.8333, 0.5, 0.1642], ["Ga", 0.0, 0.8333, 0.1642], ["Ga", 1.0, 0.3333, 0.1642], ["N", 0.0, 0.5, 0.1777], ["N", 0.1667, 0.8333, 0.1777], ["N", 0.0, 0.0, 0.1777], ["N", 0.1667, 0.3333, 0.1777], ["N", 0.3333, 0.6667, 0.1777], ["N", 0.3333, 0.1667, 0.1777], ["N", 0.5, 0.5, 0.1777], ["N", 0.6667, 0.8333, 0.1777], ["N", 0.5, 0.0, 0.1777], ["N", 0.6667, 0.3333, 0.1777], ["N", 0.8333, 0.6667, 0.1777], ["N", 0.8333, 0.1667, 0.1777], ["Ga", 0.0, 0.5, 0.219], ["Ga", 0.1667, 0.8333, 0.219], ["Ga", 0.0, 0.0, 0.219], ["Ga", 0.1667, 0.3333, 0.219], ["Ga", 0.3333, 0.6667, 0.219], ["Ga", 0.3333, 0.1667, 0.219], ["Ga", 0.5, 0.5, 0.219], ["Ga", 0.6667, 0.8333, 0.219], ["Ga", 0.5, 0.0, 0.219], ["Ga", 0.6667, 0.3333, 0.219], ["Ga", 0.8333, 0.6667, 0.219], ["Ga", 0.8333, 0.1667, 0.219], ["N", 0.1667, 0.6667, 0.2325], ["N", 0.3333, 1.0, 0.2325], ["N", 0.1667, 0.1667, 0.2325], ["N", 0.3333, 0.5, 0.2325], ["N", 0.5, 0.8333, 0.2325], ["N", 0.5, 0.3333, 0.2325], ["N", 0.6667, 0.6667, 0.2325], ["N", 0.8333, 1.0, 0.2325], ["N", 0.6667, 0.1667, 0.2325], ["N", 0.8333, 0.5, 0.2325], ["N", 0.0, 0.8333, 0.2325], ["N", 1.0, 0.3333, 0.2325], ["H", 0.3333, 1.0, 0.254], ["H", 0.1667, 0.1667, 0.254], ["H", 0.3333, 0.5, 0.254], ["H", 0.5, 0.8333, 0.254], ["H", 0.6667, 0.6667, 0.254], ["H", 0.6667, 0.1667, 0.254], ["H", 0.8333, 0.5, 0.254], ["H", 0.0, 0.8333, 0.254], ["H", 1.0, 0.3333, 0.254], ["O", 0.1339, 0.2835, 0.6321], ["Pr", 0.0745, 0.0695, 0.7827], ["O", 0.5456, 0.5278, 0.8121], ["O", 0.8297, 0.1595, 0.6292], ["O", 0.8076, 0.2816, 0.9112], ["O", 0.9502, 0.1041, 0.8787], ["Pr", 0.8575, 0.3386, 0.6576], ["Mg", 0.4917, 0.3129, 0.9476], ["O", 0.9686, 0.0352, 0.7384], ["Pr", 0.9484, 0.0775, 0.6571], ["O", 0.0984, 0.2779, 0.8026], ["O", 0.853, 0.6621, 0.9589], ["Mg", 0.2466, 0.8999, 0.8785], ["O", 0.3828, 0.3064, 0.8498], ["O", 0.0139, 0.5077, 0.9605], ["O", 0.0803, 0.2841, 0.9238], ["O", 0.1688, 0.3776, 0.8645], ["Mg", 0.1676, 0.0021, 0.9445], ["O", 0.3737, 0.4888, 0.6821], ["Pr", 0.8164, 0.8058, 0.733], ["Pr", 0.6222, 0.4012, 0.7876], ["O", 0.556, 0.1489, 0.7398], ["Pr", 0.6691, 0.4015, 0.7187], ["Mg", 0.9514, 0.3393, 0.941], ["O", 0.0546, 0.5129, 0.8941], ["Mg", 0.0256, 0.7716, 0.7842], ["Pr", 0.2993, 0.4558, 0.9395], ["O", 0.0841, 0.7784, 0.8548], ["Pr", 0.8619, 0.0307, 0.9272], ["O", 0.8997, 0.2986, 0.8432], ["O", 0.4922, 0.0254, 0.6312], ["Mg", 0.9745, 0.3069, 0.8859], ["O", 0.8026, 0.6669, 0.6305], ["O", 0.2758, 0.7758, 0.9028], ["O", 0.1134, 0.0831, 0.8398], ["O", 0.0595, 0.3612, 0.7435], ["O", 0.1967, 0.9531, 0.7959], ["O", 0.3873, 0.0054, 0.8501], ["O", 0.0189, 0.5299, 0.6318], ["O", 0.5418, 0.3931, 0.9098], ["Pr", 0.9412, 0.8767, 0.8657], ["Pr", 0.3118, 0.4637, 0.8224], ["Mg", 0.5376, 0.8782, 0.6401], ["O", 0.6677, 0.3271, 0.9573], ["Pr", 0.9521, 0.5404, 0.8527], ["O", 0.8288, 0.1702, 0.9623], ["Pr", 0.3119, 0.8077, 0.8151], ["O", 0.7221, 0.4189, 0.8344], ["Mg", 0.61, 0.036, 0.766], ["O", 0.2661, 0.1626, 0.7515], ["O", 0.7451, 0.6156, 0.6945], ["O", 0.4786, 0.4619, 0.6311], ["O", 0.595, 0.9259, 0.8282], ["O", 0.1511, 0.2154, 0.6935], ["Mg", 0.3106, 0.1082, 0.8286], ["Pr", 0.2778, 0.632, 0.6745], ["O", 0.4281, 0.6207, 0.9066], ["O", 0.6224, 0.2514, 0.68], ["Pr", 0.6389, 0.7674, 0.8018], ["Mg", 0.2524, 0.5929, 0.8833], ["O", 0.9612, 0.8996, 0.6835], ["Mg", 0.4262, 0.7518, 0.7542], ["O", 0.5159, 0.8175, 0.6792], ["Pr", 0.5781, 0.8286, 0.8737], ["O", 0.4747, 0.1833, 0.8022], ["O", 0.7054, 0.352, 0.6265], ["O", 0.7704, 0.8273, 0.9014], ["O", 0.3116, 0.6279, 0.9648], ["Mg", 0.982, 0.196, 0.719], ["O", 0.2954, 0.6296, 0.7255], ["Pr", 0.5522, 0.0328, 0.6993], ["O", 0.1436, 0.9753, 0.9027], ["Pr", 0.9503, 0.3626, 0.7875], ["O", 0.3747, 0.6965, 0.6301], ["O", 0.5051, 0.0351, 0.9632], ["O", 0.8304, 0.4633, 0.755], ["Pr", 0.3055, 0.4083, 0.7287], ["O", 0.0199, 0.5513, 0.6898], ["O", 0.3882, 0.6503, 0.7895], ["Mg", 0.0168, 0.2061, 0.8407], ["O", 0.6364, 0.8695, 0.753], ["O", 0.6966, 0.8574, 0.6304], ["O", 0.0396, 0.797, 0.7404], ["O", 0.4934, 0.4807, 0.9631], ["O", 0.1412, 0.843, 0.6299], ["Pr", 0.6376, 0.1559, 0.8347], ["O", 0.6238, 0.9868, 0.9114], ["Mg", 0.6664, 0.1495, 0.9398], ["Pr", 0.4311, 0.834, 0.9392], ["Pr", 0.6107, 0.6503, 0.6597], ["O", 0.3381, 0.1695, 0.6341], ["O", 0.0611, 0.6166, 0.7991], ["Pr", 0.9654, 0.7046, 0.6624], ["O", 0.3106, 0.18, 0.9604], ["Pr", 0.0416, 0.6722, 0.9267], ["O", 0.6554, 0.8249, 0.959], ["O", 0.1889, 0.8463, 0.9599], ["O", 0.8257, 0.5806, 0.8937], ["O", 0.53, 0.4555, 0.745], ["O", 0.7089, 0.7439, 0.8481], ["Pr", 0.1638, 0.0176, 0.712], ["O", 0.4049, 0.9047, 0.7702], ["O", 0.8429, 0.1516, 0.6893], ["O", 0.3158, 0.9573, 0.6867], ["O", 0.734, 0.1824, 0.7908], ["O", 0.0012, 0.9962, 0.9601], ["Mg", 0.306, 0.9821, 0.6465], ["Pr", 0.6771, 0.6515, 0.9328], ["Mg", 0.3722, 0.0684, 0.7687], ["O", 0.8689, 0.8172, 0.7838], ["Mg", 0.3027, 0.3311, 0.6533], ["O", 0.3542, 0.667, 0.8486], ["Pr", 0.6036, 0.4972, 0.8608], ["Mg", 0.7289, 0.4022, 0.9152], ["Pr", 0.0687, 0.5954, 0.7358], ["Pr", 0.2124, 0.2099, 0.8838], ["Mg", 0.5353, 0.2357, 0.6438]]}, "definitions": "The barrier for holes is the channel's valence edge less the insulator's, and that for electrons is the insulator's conduction edge less the channel's. By our own rule, the glass's valence edge passes over one filled level for every 20 anions, which in oxides usually puts it 0.2 to 0.7 eV under the highest, and with nitrogen can put it further. Its conduction edge passes over up to as many empty levels that are spread over fewer than ten atoms.", "run_times": ["r²SCAN and HSE06 on the channel's crystal in our DFT code (4 atoms): 11 s on 16 vCPUs (Intel Xeon).", "melt, quench and vibrations of the glass with PET-MAD, 6 runs (99 atoms): 1,389 to 1,573 s each on 4 vCPUs (AMD EPYC).", "r²SCAN relaxation of the glass in our DFT code, 6 runs (99 atoms): 199 to 1,887 s each on 16 vCPUs (Intel Xeon).", "levels of the glass in our DFT code, once with HSE06 and twice with dielectric-dependent PBE0, 6 runs (99 atoms): 348 to 487 s each on 16 vCPUs (Intel Xeon).", "melt and quench of the insulator on the channel with PET-MAD, 10 runs (285 atoms): 791 to 1,974 s each on 16 vCPUs (AMD EPYC, Intel Xeon).", "r²SCAN relaxation of the stack in our DFT code, 10 runs (375 atoms): 391 to 1,023 s each on 16 vCPUs (AMD EPYC, Intel Xeon)."]}